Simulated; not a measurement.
{"formula": "C18H8BrClF2O3", "space_group": "P-1", "property": "refractive index and optical absorption", "method": {"name": "r²SCAN+rVV10 by independent particles, moved to HSE06's gap, without excitons, local fields, phonons or spin–orbit coupling", "program": "dft", "known_error": "In our tests on three crystals of molecules or rare-gas atoms the refractive index was 6 to 9% too high, partly because their relaxed cells are denser than the measured ones."}, "notes": ["Local fields, which are strong in a molecule or a molecular ion, would lower the index most along its bonds, and can halve the birefringence, though they hardly changed a carbonate's.", "The onsets rest on HSE06's gap, which is too narrow in such crystals, and leave out excitons, which lower a real edge and so take back much of that error, or reverse it. In our two tests, that gap lay 0.3 and 0.4 eV above the measured edge of absorption.", "Coordinates of k are in the reciprocal axes of the conventional cell.", "The remaining notes are on the crystal's structure and ground state.", "In a crystal of molecules, the gap in r²SCAN+rVV10 was typically 35 to 45% narrower than by G₀W₀ in our tests."], "values": {"refractive_index_at_long_wavelengths": 1.86, "electronic_permittivity": 3.47, "refractive_index_at_589_nm": 1.96, "refractive_index_at_589_nm_by_polarisation": {"at 46° from b": 1.76, "nearly perpendicular to the ab plane": 1.98, "at 26° from a": 2.11}, "birefringence_at_long_wavelengths": 0.257, "birefringence_at_589_nm": 0.352, "abbe_number": 10, "onset_of_direct_absorption_at_1_per_μm_eV": 2.94, "onset_above_band_gap_eV": 0.05, "onset_of_direct_absorption_at_10_per_μm_eV": 3.27, "direct_absorption_at_589_nm_per_μm": 0, "efficiency_of_an_ideal_solar_cell_0.5_μm_thick_by_direct_absorption_percent": 5.3}, "structure": {"cell": {"a": 8.047, "b": 8.668, "c": 11.847, "alpha": 81.12, "beta": 80.05, "gamma": 68.6}, "sites": [["C", "2i", 0.0241, 0.2633, 0.0154], ["C", "2i", 0.0391, 0.7538, 0.8646], ["C", "2i", 0.0443, 0.2907, 0.2148], ["C", "2i", 0.0636, 0.7723, 0.0652], ["C", "2i", 0.0586, 0.2423, 0.5666], ["C", "2i", 0.1716, 0.3186, 0.9796], ["C", "2i", 0.1797, 0.8188, 0.8284], ["C", "2i", 0.1863, 0.9795, 0.6329], ["C", "2i", 0.1865, 0.345, 0.1775], ["C", "2i", 0.2023, 0.8304, 0.0279], ["C", "2i", 0.2467, 0.8342, 0.7038], ["C", "2i", 0.2558, -0.0011, 0.519], ["C", "2i", 0.2511, 0.3582, 0.0592], ["C", "2i", 0.2589, 0.8619, 0.9087], ["C", "2i", 0.3818, 0.7043, 0.6482], ["C", "2i", 0.3901, 0.8728, 0.4651], ["C", "2i", 0.3942, 0.9432, 0.8736], ["C", "2i", 0.4526, 0.7217, 0.5333], ["H", "2i", -0.0039, 0.2794, 0.3057], ["H", "2i", 0.0193, 0.7549, 0.1563], ["H", "2i", 0.2188, 0.3316, 0.8884], ["H", "2i", 0.2501, 0.3775, 0.2393], ["H", "2i", 0.3628, 0.4028, 0.0308], ["H", "2i", 0.446, 0.8894, 0.3761], ["H", "2i", 0.4754, 0.9375, 0.941], ["H", "2i", 0.4413, 0.3828, 0.5037], ["O", "2i", 0.0604, 0.1289, 0.6632], ["O", "2i", 0.1745, 0.1625, 0.4759], ["O", "2i", 0.4171, 0.0161, 0.7792], ["Br", "2i", 0.4767, 0.4945, 0.7348], ["Cl", "2i", 0.3065, 0.8722, 0.1308], ["F", "2i", 0.1083, 0.6859, 0.4623], ["F", "2i", 0.1066, 0.3656, 0.5907]], "relaxed_in": "r²SCAN+rVV10", "starting_structure": "a measured one from the Crystallography Open Database"}, "ground_state": {"method": "r²SCAN+rVV10", "program": "dft", "energy_above_hull_meV_per_atom": 296, "magnetic_order": "none"}, "notes_on_the_results": {"notes": ["Every transition is moved up by 0.68 eV, which makes the least direct gap 2.89 eV, as in HSE06. That is also its band gap.", "The transition across r²SCAN+rVV10's least direct gap, at the zone-boundary point k = (0, 0, 0.5), is forbidden or nearly so: its Kane energy 2|p|²/m is under 0.01 eV. The first transition at that point whose mean Kane energy is 1 eV or more lies 0.91 eV higher.", "Some polarisation reaches 1 per μm at 2.92 eV, and at 3.15 eV all of them do, a spread of 0.24 eV. The first polarisation lies at 29° from c and the last at 52° from b, 84° apart.", "Up to 10 eV, the mean ε₂, smoothed by 0.1 eV, has 5 peaks, of which the lowest in energy and the most prominent are 3.6 at 4.3 eV, 4.4 at 5.3 eV, 1.8 at 6.5 eV and 1.2 at 8.1 eV.", "Sunlight (AM1.5G) offers 2.5 mA/cm² above the band gap of 2.89 eV, of which a film 500 nm thick on a mirror, with no reflection at its front, absorbs 2.2. With only the radiative loss of a perfect absorber with that gap, a film's efficiency would be 5.3%."]}, "run_times": {"this_property": ["HSE06 single point with band energies (66 atoms, 12 k-points, bands at 7 k-points): 58 s on 32 vCPUs (Intel Xeon).", "r²SCAN+rVV10 single point with independent-particle optics (66 atoms, 24 k-points, 299 bands, k·p interpolation between the k-points): 96 s on 16 vCPUs (Intel Xeon).", "r²SCAN+rVV10 single point with independent-particle optics (66 atoms, 24 k-points, 1 k-point for the optics, 88 empty bands): 34 s on 16 vCPUs (AMD EPYC).", "Together these used 66 vCPU-minutes."]}}